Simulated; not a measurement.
{"material": "amorphous SiO₂/largely crystalline HfO₂ with an oxide layer of 75% Li and 25% V", "family": "dipole layers between amorphous silica and largely crystalline hafnia", "design": {"dopant": "V", "codopant": "Li", "share": 75}, "added_cations_1e14_per_cm2": {"Li": 5.44, "V": 1.81}, "method": "Learned potentials made this structure. NEP89 quenched the two films, and PET-MAD relaxed them, and then, with every mass set to 25 u, melted the middle of the stack at 5000 K, held it at 3200 K for 4.5 ps, cooled it to 1400 K in 9 ps and then to 100 K, and relaxed it. r²SCAN at 500 eV (PAW, Γ point, dipole correction) then relaxed it for up to 12 steps, towards 0.12 eV/Å. Atoms tagged 0 stayed where the potentials put them, and those tagged 2 moved as one body. The undoped stacks' and crystalline oxides' values were calculated beforehand in the DFT code, with the same PAW files. A threshold shift is the vacuum step of a blank, which is the same stack with a layer of HfO₂, less this stack's.", "check_against_measurements": "This method missed its check: for six elements, differences between mean shifts were 0.32 V off, where 0.25 was allowed and predicting no change gives 0.44. That supports a large change's direction, and not its size. The other quantities are unchecked. No measured shift was compared for Li. No measured shift was compared for V.", "limits": "There is no silicon channel, gate metal or fixed charge, and the layer was put at the interface by hand. The potentials have no explicit long-range electrostatics. PET-MAD's energies favour large dipoles more than r²SCAN's do, so it probably exaggerates differences between layers. The slab's free faces can set its gap. The melt's height is fixed by an assumed volume for each oxide, which the added thickness mostly repeats.", "note": "This is one small glass. Its step scatters from glass to glass by 0.6 to 1.2 V, depending on the layer, so only the mean of many is a prediction. A state's shares are as the DFT code divides it among the atoms, and another division would give other shares.", "zero_of_the_shifts": "The blank only adds HfO₂ to HfO₂, which should shift nothing, yet its vacuum step lies 0.26 ± 0.05 V from that of the stack with no layer, for an unknown cause. So the zero of these shifts is unsure by about that much, and those from the blank were mostly more negative than the measured ones.", "threshold_shift_of_all_cells_V": {"mean": -0.813, "standard_error": 0.087, "cells": 126, "mean_from_the_stack_with_no_layer": -0.547}, "r2SCAN": {"vacuum_step_hafnia_less_silica_eV": -0.747, "slab_gap_eV": 2.089, "highest_filled_state_shares": {"O": 0.94, "Si": 0.02, "Hf": 0.01, "Li": 0.03, "V": 0.0}, "lowest_empty_state_shares": {"O": 0.26, "Si": 0.01, "Hf": 0.02, "Li": 0.0, "V": 0.71}, "threshold_shift_V": -0.592, "largest_force_left_eV_per_angstrom": 0.112, "dopants": {"Li": {"effective_coordination_number": 2.7, "oxygen_bond_angstrom": 1.911, "share_of_its_oxygens_on_Si": 0.69, "share_of_its_oxygens_on_Hf": 0.46}, "V": {"effective_coordination_number": 4.16, "oxygen_bond_angstrom": 1.75, "share_of_its_oxygens_on_Si": 0.22, "share_of_its_oxygens_on_Hf": 0.67}}, "Si_O_Si_bridges": 41, "oxygens_on_one_Si": 14, "O_O_bonds": 0}, "structure_from_the_learned_potentials": {"cell_angstrom": [10.5, 10.5, 29.0], "elements": "O Si O O O O Si O O O Si O O O Si O O Si O Si O Si O O O Si O Si Si O Si Si O O O O Si O O O O O Si O O O O O Si Si Si Si O O O O O O O O Si O O Si Si Si O O Si O Si O Hf O O O Hf Hf Hf O O O Hf Hf O O O Hf Hf O O Hf O O O O Hf O O Hf Hf Hf O O O O O O Hf O Hf O O O O O Hf O Hf Hf O Hf O Hf O O O O O O Hf O Hf O O O O O Hf Hf O O O O Li O Li O Li O Li Li V O O V O O Li O", "tags": "1010111101100101101110101000101111011100001000010010101001000001011011002222222111221221121211111221122211222111212121212121212122112212121112111111111111111111", "positions_angstrom": [[7.294, 5.223, 15.264], [9.276, 6.598, 9.192], [1.228, 10.25, 10.525], [2.996, 5.014, 5.474], [8.91, 3.074, 10.444], [5.397, 7.652, 11.497], [9.775, 5.895, 11.976], [10.438, 10.013, 12.762], [1.563, 6.036, 7.206], [8.773, 6.293, 10.69], [0.068, 0.456, 11.431], [9.256, 2.443, 7.759], [2.486, 1.594, 9.199], [6.774, 1.815, 11.434], [8.118, 1.306, 7.648], [9.09, 0.506, 10.773], [6.371, 5.715, 12.776], [5.619, 5.34, 8.746], [3.631, 0.281, 11.547], [2.705, 0.331, 10.207], [8.873, 5.294, 13.154], [3.418, 9.474, 7.729], [3.561, 9.783, 14.026], [8.483, 7.932, 8.673], [5.408, 1.046, 13.418], [4.455, 5.193, 6.177], [5.246, 6.572, 5.815], [1.819, 4.564, 6.542], [4.432, 8.845, 15.118], [4.248, 5.209, 7.835], [3.834, 0.659, 13.185], [0.026, 3.339, 10.591], [9.375, 4.124, 17.49], [2.853, 1.855, 13.494], [0.328, 7.123, 9.138], [5.347, 5.325, 10.325], [5.995, 2.414, 12.726], [1.917, 2.923, 15.422], [0.644, 3.569, 9.046], [4.739, 2.2, 7.892], [10.146, 8.079, 6.764], [4.772, 8.794, 7.153], [9.572, 8.586, 12.972], [6.522, 4.073, 8.226], [7.016, 1.912, 6.614], [3.622, 9.763, 9.331], [6.17, 6.789, 8.273], [4.758, 3.375, 12.478], [5.922, 2.996, 7.135], [5.887, 7.631, 6.9], [8.018, 1.698, 10.468], [8.675, 8.676, 7.248], [8.844, 0.808, 18.087], [8.685, 10.321, 7.296], [0.567, 2.044, 11.444], [0.257, 4.085, 6.439], [2.465, 3.141, 7.063], [10.493, 7.284, 12.427], [2.119, 8.528, 7.582], [7.323, 1.287, 9.063], [10.026, 3.853, 7.892], [3.101, 0.407, 6.996], [5.366, 3.873, 5.875], [5.084, 6.085, 11.807], [0.922, 7.451, 7.644], [7.384, 4.854, 13.659], [7.143, 3.257, 13.52], [9.201, 5.213, 8.293], [2.097, 2.477, 16.958], [3.7, 5.732, 12.564], [3.167, 1.871, 7.744], [7.318, 8.254, 6.41], [9.713, 2.495, 21.996], [8.358, 9.499, 23.456], [3.108, 5.995, 23.466], [8.358, 5.994, 23.458], [9.726, 5.994, 21.989], [7.057, 4.242, 23.095], [9.726, 9.496, 21.987], [5.914, 7.188, 17.182], [3.558, 1.995, 17.495], [4.239, 4.598, 15.369], [1.811, 7.744, 23.096], [7.063, 7.745, 23.087], [1.622, 3.962, 17.569], [8.3, 0.759, 21.506], [5.908, 2.497, 23.524], [4.359, 6.116, 16.711], [5.252, 8.864, 18.169], [3.05, 4.237, 21.515], [4.174, 9.41, 19.868], [1.804, 0.747, 23.103], [9.271, 3.523, 15.206], [2.074, 5.904, 19.794], [9.125, 5.962, 19.835], [5.582, 0.676, 18.568], [7.534, 0.524, 19.436], [0.656, 2.495, 23.526], [5.579, 4.242, 21.711], [5.577, 2.894, 18.15], [8.478, 4.081, 19.316], [4.474, 5.995, 21.994], [0.33, 4.242, 21.713], [5.918, 6.0, 23.516], [0.773, 9.162, 16.253], [4.281, 4.614, 18.253], [3.062, 7.747, 21.512], [5.578, 0.749, 21.711], [4.462, 2.496, 22.003], [9.553, 9.705, 19.926], [0.18, 0.893, 18.975], [8.696, 7.949, 17.135], [5.919, 9.493, 23.517], [4.443, 9.644, 16.553], [5.589, 7.746, 21.7], [3.565, 7.491, 18.137], [7.057, 0.748, 23.095], [9.692, 2.521, 19.909], [4.473, 9.497, 21.996], [8.952, 7.884, 19.146], [3.1, 2.498, 23.484], [2.137, 7.885, 19.44], [8.301, 4.236, 21.507], [2.664, 4.096, 19.39], [0.667, 5.998, 23.52], [1.763, 10.045, 19.228], [3.107, 9.498, 23.468], [4.299, 2.624, 19.914], [0.33, 0.749, 21.712], [3.049, 0.759, 21.517], [3.248, 3.92, 13.806], [5.921, 8.534, 14.668], [1.805, 4.242, 23.102], [8.35, 2.497, 23.475], [8.167, 8.588, 12.27], [0.341, 7.746, 21.703], [0.366, 7.764, 18.605], [8.313, 7.747, 21.502], [3.393, 0.804, 19.347], [0.5, 4.443, 15.716], [7.015, 2.573, 19.544], [0.666, 9.492, 23.519], [7.091, 9.021, 19.11], [3.596, 7.421, 15.304], [2.508, 6.681, 13.773], [1.514, 4.985, 14.078], [1.223, 0.294, 15.469], [0.386, 6.407, 16.082], [7.306, 7.729, 10.904], [0.992, 1.305, 17.14], [6.483, 8.386, 13.01], [4.567, 9.084, 10.892], [10.179, 7.966, 16.164], [1.794, 2.174, 19.53], [0.256, 4.73, 11.395], [7.948, 3.869, 16.325], [6.982, 4.496, 17.937], [6.874, 2.567, 16.447], [7.152, 7.625, 15.788], [9.435, 8.292, 14.577]]}, "structure_after_r2SCAN": {"cell_angstrom": [10.5, 10.5, 29.0], "elements": "O Si O O O O Si O O O Si O O O Si O O Si O Si O Si O O O Si O Si Si O Si Si O O O O Si O O O O O Si O O O O O Si Si Si Si O O O O O O O O Si O O Si Si Si O O Si O Si O Hf O O O Hf Hf Hf O O O Hf Hf O O O Hf Hf O O Hf O O O O Hf O O Hf Hf Hf O O O O O O Hf O Hf O O O O O Hf O Hf Hf O Hf O Hf O O O O O O Hf O Hf O O O O O Hf Hf O O O O Li O Li O Li O Li Li V O O V O O Li O", "tags": "1010111101100101101110101000101111011100001000010010101001000001011011002222222111221221121211111221122211222111212121212121212122112212121112111111111111111111", "positions_angstrom": [[7.364, 5.416, 15.21], [9.276, 6.598, 9.192], [1.256, 10.284, 10.553], [2.996, 5.014, 5.474], [8.921, 3.134, 10.426], [5.476, 7.734, 11.393], [9.844, 5.981, 11.949], [10.444, 10.11, 12.765], [1.563, 6.036, 7.206], [8.789, 6.318, 10.69], [0.088, 0.522, 11.424], [9.256, 2.443, 7.759], [2.486, 1.594, 9.199], [6.802, 1.923, 11.425], [8.118, 1.306, 7.648], [9.127, 0.573, 10.73], [6.448, 5.85, 12.73], [5.619, 5.34, 8.746], [3.693, 0.406, 11.509], [2.728, 0.354, 10.208], [8.959, 5.41, 13.148], [3.418, 9.474, 7.729], [3.602, 9.958, 13.949], [8.483, 7.932, 8.673], [5.441, 1.224, 13.414], [4.455, 5.193, 6.177], [5.246, 6.572, 5.815], [1.819, 4.564, 6.542], [4.507, 9.072, 15.037], [4.248, 5.209, 7.835], [3.873, 0.842, 13.143], [0.036, 3.389, 10.592], [9.466, 4.5, 17.429], [2.902, 2.053, 13.412], [0.328, 7.123, 9.138], [5.361, 5.352, 10.32], [6.053, 2.569, 12.716], [1.97, 3.153, 15.345], [0.644, 3.569, 9.046], [4.739, 2.2, 7.892], [10.146, 8.079, 6.764], [4.772, 8.794, 7.153], [9.604, 8.667, 12.921], [6.522, 4.073, 8.226], [7.016, 1.912, 6.614], [3.622, 9.763, 9.331], [6.17, 6.789, 8.273], [4.844, 3.566, 12.48], [5.922, 2.996, 7.135], [5.887, 7.631, 6.9], [8.035, 1.753, 10.452], [8.675, 8.676, 7.248], [8.933, 1.162, 18.023], [8.685, 10.321, 7.296], [0.578, 2.104, 11.452], [0.257, 4.085, 6.439], [2.465, 3.141, 7.063], [10.543, 7.391, 12.349], [2.119, 8.528, 7.582], [7.323, 1.287, 9.063], [10.026, 3.853, 7.892], [3.101, 0.407, 6.996], [5.366, 3.873, 5.875], [5.149, 6.185, 11.765], [0.922, 7.451, 7.644], [7.457, 4.996, 13.62], [7.225, 3.396, 13.492], [9.201, 5.213, 8.293], [2.191, 2.764, 16.895], [3.76, 5.903, 12.539], [3.167, 1.871, 7.744], [7.318, 8.254, 6.41], [9.789, 2.85, 21.932], [8.434, 9.853, 23.392], [3.184, 6.349, 23.402], [8.434, 6.349, 23.394], [9.802, 6.348, 21.925], [7.133, 4.597, 23.031], [9.802, 9.85, 21.923], [5.997, 7.492, 17.105], [3.649, 2.295, 17.43], [4.277, 4.846, 15.341], [1.887, 8.099, 23.032], [7.139, 8.1, 23.023], [1.744, 4.269, 17.474], [8.376, 1.113, 21.442], [5.984, 2.851, 23.46], [4.442, 6.407, 16.68], [5.355, 9.189, 18.083], [3.126, 4.592, 21.451], [4.267, 9.739, 19.8], [1.88, 1.101, 23.039], [9.362, 3.709, 15.194], [2.141, 6.242, 19.711], [9.214, 6.3, 19.773], [5.665, 0.989, 18.497], [7.63, 0.852, 19.372], [0.732, 2.85, 23.462], [5.655, 4.597, 21.647], [5.669, 3.201, 18.104], [8.553, 4.422, 19.252], [4.55, 6.35, 21.93], [0.406, 4.597, 21.649], [5.994, 6.355, 23.452], [0.753, 9.478, 16.113], [4.369, 4.933, 18.226], [3.138, 8.102, 21.448], [5.654, 1.104, 21.647], [4.538, 2.851, 21.939], [9.618, 10.063, 19.865], [0.263, 1.23, 18.943], [8.775, 8.171, 17.077], [5.995, 9.848, 23.453], [4.577, 9.923, 16.441], [5.665, 8.101, 21.636], [3.672, 7.812, 18.084], [7.133, 1.102, 23.031], [9.772, 2.88, 19.846], [4.549, 9.851, 21.931], [9.053, 8.213, 19.079], [3.176, 2.852, 23.42], [2.238, 8.222, 19.376], [8.377, 4.59, 21.443], [2.738, 4.427, 19.328], [0.743, 6.353, 23.456], [1.854, 10.38, 19.18], [3.183, 9.852, 23.404], [4.377, 2.953, 19.856], [0.406, 1.104, 21.648], [3.125, 1.113, 21.453], [3.304, 4.128, 13.79], [5.974, 8.727, 14.542], [1.881, 4.597, 23.038], [8.426, 2.851, 23.411], [8.219, 8.675, 12.18], [0.416, 8.1, 21.639], [0.456, 8.134, 18.54], [8.389, 8.102, 21.438], [3.487, 1.131, 19.29], [0.582, 4.712, 15.671], [7.099, 2.888, 19.5], [0.742, 9.847, 23.455], [7.196, 9.342, 19.011], [3.658, 7.667, 15.27], [2.602, 6.901, 13.752], [1.577, 5.231, 14.026], [1.031, 0.688, 15.425], [0.554, 6.688, 16.06], [7.364, 7.809, 10.82], [1.055, 1.63, 17.111], [6.548, 8.47, 12.913], [4.616, 9.193, 10.913], [10.248, 8.199, 16.104], [1.876, 2.512, 19.464], [0.296, 4.795, 11.359], [8.047, 4.113, 16.288], [7.05, 4.797, 17.876], [6.96, 2.823, 16.428], [7.24, 7.867, 15.688], [9.439, 8.351, 14.516]]}, "run_times": ["melt and quench of 2 cells with the learned potential PET-MAD, 64 runs (160 atoms): 2,052 to 5,844 s each on 4 vCPUs (AMD EPYC, Intel Xeon).", "r²SCAN relaxation, 127 runs (160 atoms): 99 to 671 s each on 16 vCPUs (AMD EPYC, Intel Xeon).", "HSE06 single point, 4 runs (160 atoms): 463 to 882 s each on 16 vCPUs (AMD EPYC, Intel Xeon)."]}